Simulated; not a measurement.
{"series": "O K edges: oxygen vacancies in amorphous In–Ga–Zn oxide (In:Ga:Zn = 2:1:3)", "what_changes": "the site", "about": "These values are gathered from the members' own records, and the series may have further members that aren't given here. A pair of members is compared in the methods that have both. The methods disagree on it if two put it in opposite orders, each by more than any stated margin, and it's otherwise too close to tell if one is within that margin. Signs are counted likewise. A percentage is null where the mean size is within the margin. Agreement between methods doesn't show that they're right.", "quantities": [{"quantity": "the edge of the most changed O within 4 Å at charge 0, in eV", "methods_and_checks": ["Plane-wave PAW DFT in VASP 6.6.1, with the potentials In_d, Ga_d_GW, Zn, O and H, at 450 eV, in a periodic amorphous cell of about 72 metal atoms, made self-consistent at the one k-point (¼, ¼, ¼). Each run begins with a rough one in PBEsol, which in a charged cell gives a BRMIX warning, as it starts from neutral atoms. Every run is a single point at a structure that r²SCAN relaxed in our DFT code, in a cell that a learned potential had quenched. A defect's structure is a minimum from a search about one site. It needn't be the lowest there, nor its charge the stable one. The cell has one defect for about 100 O, and a uniform background cancels any charge. Its O are matched to the perfect film's by the least movement, which also names any vacant site, and a distance from the defect is from the nearest of that site and its H. The O K edge is the absorption of X-rays by one O's 1s electron, in the dipole approximation, as the mean of three polarisations. The cell is made self-consistent, without spin, with a whole 1s electron or half of one taken from that O and from the cell, in the meta-GGA r²SCAN or LAK. With that density held, the empty levels are found at four special k-points. A line's energy is its level, plus the cost in total energy of the whole hole in the same functional, plus one constant for each method, which puts crystalline ZnO's highest peak at 537.6 eV, the median of seven published spectra, which span 1.1 eV. Lines are Gaussians, 1 eV wide at half height, and there are no vibrations or excitations of a second electron. Everything is for 528 to 548 eV. The edge is where the cross-section first reaches 0.25 Mb, the mean energy is weighted by it, and a peak is a maximum that stands out by 3% of the highest. An initial-state shift is the depth of r²SCAN's 1s level with no hole, less the mean in the perfect cell. For that, the levels of the half of the atoms that lie furthest from the defect are aligned with the perfect cell's. The O is the hydroxyl's, or at a vacancy the one within 4 Å whose level the vacancy changes most, up or down. It's compared with the O at the same site of the perfect film. A film's spectrum would be the mean over all its O. In, Ga and Zn count as bonded to O within 2.65, 2.35 and 2.5 Å, and to H within 2.45, 2.2 and 2.25, and H to O within 1.3. At three sites in r²SCAN with a whole hole, a 3×3×3 mesh in place of the four k-points changed the cross-section by 1% on average, and moved the edge and peaks by at most 0.1 eV, though a faint peak can come or go. No larger cell was tried, and no second code has repeated a spectrum. Six measured peaks of crystalline β-Ga₂O₃, In₂O₃ and Mg(OH)₂ were compared with our nearest ones. On the scale that we had fixed beforehand, from the highest peaks of ZnO and MgO, r²SCAN's with a whole hole were 1.0 eV off on average, or 30% of the peaks' spacing, which misses our bar of 15%. That matched different peaks of MgO, so after seeing the spectra we set the scale here on ZnO alone. On it the miss is 0.5 eV (15%) with a whole hole in either functional, which is no fresh test. Half a hole does as well on the oxides, but gives no separate first peak in the hydroxide. The heights weren't checked, and we found no measured spectrum of a film like these or of a defect."], "members": [{"note": "Its form leaves a lasting rearrangement of the film."}, {"note": "Its form is shallow in r²SCAN, and may ionise in a larger cell.", "r²SCAN, half a hole": 530.71, "LAK, whole hole": 531.22}, {"member": "cell 1, site 143, O 113 (In2Ga)", "note": "Its form leaves a lasting rearrangement of the film.", "r²SCAN, whole hole": 531.9, "r²SCAN, half a hole": 531.86, "LAK, whole hole": 531.86}, {"member": "cell 1, site 152, O 140 (In3Zn)", "note": "Its form is shallow in r²SCAN, and may ionise in a larger cell.", "r²SCAN, whole hole": 531.72, "r²SCAN, half a hole": 531.49, "LAK, whole hole": 531.62}, {"member": "cell 2, site 127, O 138 (Ga2Zn2)", "note": "Its form is shallow in r²SCAN, and may ionise in a larger cell.", "r²SCAN, whole hole": 531.93, "LAK, whole hole": 531.81}, {"note": "Its form is shallow in r²SCAN, and may ionise in a larger cell. Its form leaves a lasting rearrangement of the film.", "r²SCAN, whole hole": 531.87, "r²SCAN, half a hole": 531.75, "LAK, whole hole": 531.84}, {"r²SCAN, whole hole": 531.94, "r²SCAN, half a hole": 531.6}, {"member": "cell 3, site 74, O 73 (GaZn3)"}, {"r²SCAN, whole hole": 531.49, "r²SCAN, half a hole": 531.3, "LAK, whole hole": 531.47}, {"member": "cell 4, site 155, O 104 (InGaZn2)", "note": "Its form is shallow in r²SCAN, and may ionise in a larger cell.", "r²SCAN, whole hole": 532.3, "r²SCAN, half a hole": 532.02, "LAK, whole hole": 532.25}, {"member": "cell 4, site 84, O 84 (In2Ga)"}, {"member": "cell 5, site 154, O 141 (InGaZn2)", "note": "Its form is shallow in r²SCAN, and may ionise in a larger cell. Its form leaves a lasting rearrangement of the film.", "r²SCAN, whole hole": 532.14, "r²SCAN, half a hole": 531.95, "LAK, whole hole": 532.07}, {"member": "cell 5, site 88, O 150 (Zn4)", "r²SCAN, whole hole": 532.03, "r²SCAN, half a hole": 531.78, "LAK, whole hole": 531.94}, {"member": "cell 6, site 119, O 92 (InZn3)", "note": "Its form is shallow in r²SCAN, and may ionise in a larger cell.", "r²SCAN, half a hole": 531.34, "LAK, whole hole": 531.65}, {"member": "cell 6, site 136, O 127 (In2Zn)", "r²SCAN, whole hole": 531.34}, {"note": "Its form leaves a lasting rearrangement of the film."}, {"r²SCAN, whole hole": 531.97, "r²SCAN, half a hole": 531.76}, {"member": "cell 7, site 72, O 147 (In4)", "LAK, whole hole": 531.36}, {"member": "cell 7, site 80, O 133 (InGaZn2)", "r²SCAN, whole hole": 531.9, "r²SCAN, half a hole": 531.76, "LAK, whole hole": 531.82}]}, {"quantity": "the mean energy of the most changed O within 4 Å at charge 0, in eV", "methods_and_checks": ["Plane-wave PAW DFT in VASP 6.6.1, with the potentials In_d, Ga_d_GW, Zn, O and H, at 450 eV, in a periodic amorphous cell of about 72 metal atoms, made self-consistent at the one k-point (¼, ¼, ¼). Each run begins with a rough one in PBEsol, which in a charged cell gives a BRMIX warning, as it starts from neutral atoms. Every run is a single point at a structure that r²SCAN relaxed in our DFT code, in a cell that a learned potential had quenched. A defect's structure is a minimum from a search about one site. It needn't be the lowest there, nor its charge the stable one. The cell has one defect for about 100 O, and a uniform background cancels any charge. Its O are matched to the perfect film's by the least movement, which also names any vacant site, and a distance from the defect is from the nearest of that site and its H. The O K edge is the absorption of X-rays by one O's 1s electron, in the dipole approximation, as the mean of three polarisations. The cell is made self-consistent, without spin, with a whole 1s electron or half of one taken from that O and from the cell, in the meta-GGA r²SCAN or LAK. With that density held, the empty levels are found at four special k-points. A line's energy is its level, plus the cost in total energy of the whole hole in the same functional, plus one constant for each method, which puts crystalline ZnO's highest peak at 537.6 eV, the median of seven published spectra, which span 1.1 eV. Lines are Gaussians, 1 eV wide at half height, and there are no vibrations or excitations of a second electron. Everything is for 528 to 548 eV. The edge is where the cross-section first reaches 0.25 Mb, the mean energy is weighted by it, and a peak is a maximum that stands out by 3% of the highest. An initial-state shift is the depth of r²SCAN's 1s level with no hole, less the mean in the perfect cell. For that, the levels of the half of the atoms that lie furthest from the defect are aligned with the perfect cell's. The O is the hydroxyl's, or at a vacancy the one within 4 Å whose level the vacancy changes most, up or down. It's compared with the O at the same site of the perfect film. A film's spectrum would be the mean over all its O. In, Ga and Zn count as bonded to O within 2.65, 2.35 and 2.5 Å, and to H within 2.45, 2.2 and 2.25, and H to O within 1.3. At three sites in r²SCAN with a whole hole, a 3×3×3 mesh in place of the four k-points changed the cross-section by 1% on average, and moved the edge and peaks by at most 0.1 eV, though a faint peak can come or go. No larger cell was tried, and no second code has repeated a spectrum. Six measured peaks of crystalline β-Ga₂O₃, In₂O₃ and Mg(OH)₂ were compared with our nearest ones. On the scale that we had fixed beforehand, from the highest peaks of ZnO and MgO, r²SCAN's with a whole hole were 1.0 eV off on average, or 30% of the peaks' spacing, which misses our bar of 15%. That matched different peaks of MgO, so after seeing the spectra we set the scale here on ZnO alone. On it the miss is 0.5 eV (15%) with a whole hole in either functional, which is no fresh test. Half a hole does as well on the oxides, but gives no separate first peak in the hydroxide. The heights weren't checked, and we found no measured spectrum of a film like these or of a defect."], "members": [{"note": "Its form leaves a lasting rearrangement of the film.", "r²SCAN, whole hole": 538.46, "r²SCAN, half a hole": 538.58, "LAK, whole hole": 538.42}, {"note": "Its form is shallow in r²SCAN, and may ionise in a larger cell.", "r²SCAN, whole hole": 538.55, "r²SCAN, half a hole": 538.69, "LAK, whole hole": 538.53}, {"member": "cell 1, site 143, O 113 (In2Ga)", "note": "Its form leaves a lasting rearrangement of the film.", "r²SCAN, whole hole": 538.17, "r²SCAN, half a hole": 538.47, "LAK, whole hole": 538.15}, {"member": "cell 1, site 152, O 140 (In3Zn)", "note": "Its form is shallow in r²SCAN, and may ionise in a larger cell.", "r²SCAN, whole hole": 538.6, "r²SCAN, half a hole": 538.65, "LAK, whole hole": 538.57}, {"r²SCAN, whole hole": 538.34, "r²SCAN, half a hole": 538.45, "LAK, whole hole": 538.28}, {"member": "cell 2, site 127, O 138 (Ga2Zn2)", "note": "Its form is shallow in r²SCAN, and may ionise in a larger cell.", "r²SCAN, whole hole": 539.09, "r²SCAN, half a hole": 539.24, "LAK, whole hole": 539.06}, {"note": "Its form is shallow in r²SCAN, and may ionise in a larger cell. Its form leaves a lasting rearrangement of the film.", "r²SCAN, whole hole": 538.41, "r²SCAN, half a hole": 538.56, "LAK, whole hole": 538.39}, {"r²SCAN, whole hole": 538.51, "r²SCAN, half a hole": 538.64, "LAK, whole hole": 538.48}, {"r²SCAN, whole hole": 538.49, "r²SCAN, half a hole": 538.68, "LAK, whole hole": 538.42}, {"r²SCAN, whole hole": 538.36, "r²SCAN, half a hole": 538.4, "LAK, whole hole": 538.34}, {"member": "cell 3, site 74, O 73 (GaZn3)", "r²SCAN, whole hole": 538.82, "r²SCAN, half a hole": 538.98, "LAK, whole hole": 538.77}, {"r²SCAN, whole hole": 538.32, "r²SCAN, half a hole": 538.45, "LAK, whole hole": 538.31}, {"r²SCAN, whole hole": 538.41, "r²SCAN, half a hole": 538.55, "LAK, whole hole": 538.41}, {"member": "cell 4, site 155, O 104 (InGaZn2)", "note": "Its form is shallow in r²SCAN, and may ionise in a larger cell.", "r²SCAN, whole hole": 538.84, "r²SCAN, half a hole": 539.07, "LAK, whole hole": 538.82}, {"member": "cell 4, site 84, O 84 (In2Ga)", "r²SCAN, whole hole": 538.37, "r²SCAN, half a hole": 538.56, "LAK, whole hole": 538.38}, {"r²SCAN, whole hole": 538.54, "r²SCAN, half a hole": 538.72, "LAK, whole hole": 538.42}, {"member": "cell 5, site 154, O 141 (InGaZn2)", "note": "Its form is shallow in r²SCAN, and may ionise in a larger cell. Its form leaves a lasting rearrangement of the film.", "r²SCAN, whole hole": 538.37, "r²SCAN, half a hole": 538.53, "LAK, whole hole": 538.33}, {"r²SCAN, whole hole": 538.15, "r²SCAN, half a hole": 538.16, "LAK, whole hole": 538.13}, {"member": "cell 5, site 88, O 150 (Zn4)", "r²SCAN, whole hole": 538.38, "r²SCAN, half a hole": 538.57, "LAK, whole hole": 538.3}, {"member": "cell 6, site 119, O 92 (InZn3)", "note": "Its form is shallow in r²SCAN, and may ionise in a larger cell.", "r²SCAN, whole hole": 538.34, "r²SCAN, half a hole": 538.45, "LAK, whole hole": 538.32}, {"r²SCAN, whole hole": 538.55, "r²SCAN, half a hole": 538.57, "LAK, whole hole": 538.54}, {"member": "cell 6, site 136, O 127 (In2Zn)", "r²SCAN, whole hole": 538.26, "r²SCAN, half a hole": 538.34, "LAK, whole hole": 538.19}, {"note": "Its form leaves a lasting rearrangement of the film.", "r²SCAN, whole hole": 538.54, "r²SCAN, half a hole": 538.49, "LAK, whole hole": 538.54}, {"r²SCAN, whole hole": 538.41, "r²SCAN, half a hole": 538.5, "LAK, whole hole": 538.4}, {"r²SCAN, whole hole": 538.36, "r²SCAN, half a hole": 538.58, "LAK, whole hole": 538.28}, {"member": "cell 7, site 72, O 147 (In4)", "r²SCAN, whole hole": 538.16, "r²SCAN, half a hole": 538.23, "LAK, whole hole": 538.17}, {"member": "cell 7, site 80, O 133 (InGaZn2)", "r²SCAN, whole hole": 538.68, "r²SCAN, half a hole": 538.93, "LAK, whole hole": 538.65}], "agreement": {"margin": 0.1, "all methods": {"on_each_member's_sign": {"agree": 27, "disagree": 0}, "on_each_pair's_order": {"agree": 189, "disagree": 4, "too_close_to_tell": 158}}, "r²SCAN, half a hole against r²SCAN, whole hole": {"on_each_member's_sign": {"agree": 27, "disagree": 0}, "on_each_pair's_order": {"agree": 202, "disagree": 0, "too_close_to_tell": 149}, "mean_difference": 0.132, "mean_absolute_difference_as_percent_of_the_mean_size": 0.0, "mean_absolute_difference_in_changes_between_members_as_percent_of_their_mean_size": 38.7}, "LAK, whole hole against r²SCAN, whole hole": {"on_each_member's_sign": {"agree": 27, "disagree": 0}, "on_each_pair's_order": {"agree": 230, "disagree": 0}, "mean_difference": -0.0326, "mean_absolute_difference_as_percent_of_the_mean_size": 0.0, "mean_absolute_difference_in_changes_between_members_as_percent_of_their_mean_size": 14.6}}}, {"quantity": "the change from the perfect film in the edge of the most changed O within 4 Å at charge 0, in eV", "methods_and_checks": ["Plane-wave PAW DFT in VASP 6.6.1, with the potentials In_d, Ga_d_GW, Zn, O and H, at 450 eV, in a periodic amorphous cell of about 72 metal atoms, made self-consistent at the one k-point (¼, ¼, ¼). Each run begins with a rough one in PBEsol, which in a charged cell gives a BRMIX warning, as it starts from neutral atoms. Every run is a single point at a structure that r²SCAN relaxed in our DFT code, in a cell that a learned potential had quenched. A defect's structure is a minimum from a search about one site. It needn't be the lowest there, nor its charge the stable one. The cell has one defect for about 100 O, and a uniform background cancels any charge. Its O are matched to the perfect film's by the least movement, which also names any vacant site, and a distance from the defect is from the nearest of that site and its H. The O K edge is the absorption of X-rays by one O's 1s electron, in the dipole approximation, as the mean of three polarisations. The cell is made self-consistent, without spin, with a whole 1s electron or half of one taken from that O and from the cell, in the meta-GGA r²SCAN or LAK. With that density held, the empty levels are found at four special k-points. A line's energy is its level, plus the cost in total energy of the whole hole in the same functional, plus one constant for each method, which puts crystalline ZnO's highest peak at 537.6 eV, the median of seven published spectra, which span 1.1 eV. Lines are Gaussians, 1 eV wide at half height, and there are no vibrations or excitations of a second electron. Everything is for 528 to 548 eV. The edge is where the cross-section first reaches 0.25 Mb, the mean energy is weighted by it, and a peak is a maximum that stands out by 3% of the highest. An initial-state shift is the depth of r²SCAN's 1s level with no hole, less the mean in the perfect cell. For that, the levels of the half of the atoms that lie furthest from the defect are aligned with the perfect cell's. The O is the hydroxyl's, or at a vacancy the one within 4 Å whose level the vacancy changes most, up or down. It's compared with the O at the same site of the perfect film. A film's spectrum would be the mean over all its O. In, Ga and Zn count as bonded to O within 2.65, 2.35 and 2.5 Å, and to H within 2.45, 2.2 and 2.25, and H to O within 1.3. At three sites in r²SCAN with a whole hole, a 3×3×3 mesh in place of the four k-points changed the cross-section by 1% on average, and moved the edge and peaks by at most 0.1 eV, though a faint peak can come or go. No larger cell was tried, and no second code has repeated a spectrum. Six measured peaks of crystalline β-Ga₂O₃, In₂O₃ and Mg(OH)₂ were compared with our nearest ones. On the scale that we had fixed beforehand, from the highest peaks of ZnO and MgO, r²SCAN's with a whole hole were 1.0 eV off on average, or 30% of the peaks' spacing, which misses our bar of 15%. That matched different peaks of MgO, so after seeing the spectra we set the scale here on ZnO alone. On it the miss is 0.5 eV (15%) with a whole hole in either functional, which is no fresh test. Half a hole does as well on the oxides, but gives no separate first peak in the hydroxide. The heights weren't checked, and we found no measured spectrum of a film like these or of a defect."], "members": [{"note": "Its form leaves a lasting rearrangement of the film.", "r²SCAN, whole hole": -0.59, "r²SCAN, half a hole": -0.74, "LAK, whole hole": -0.62}, {"note": "Its form is shallow in r²SCAN, and may ionise in a larger cell.", "r²SCAN, whole hole": -0.15, "r²SCAN, half a hole": -0.37, "LAK, whole hole": -0.06}, {"member": "cell 1, site 143, O 113 (In2Ga)", "note": "Its form leaves a lasting rearrangement of the film.", "r²SCAN, whole hole": -0.34, "r²SCAN, half a hole": -0.31, "LAK, whole hole": -0.37}, {"member": "cell 1, site 152, O 140 (In3Zn)", "note": "Its form is shallow in r²SCAN, and may ionise in a larger cell.", "r²SCAN, whole hole": -0.23, "r²SCAN, half a hole": -0.23, "LAK, whole hole": -0.27}, {"r²SCAN, whole hole": -0.38, "r²SCAN, half a hole": -0.38, "LAK, whole hole": -0.35}, {"member": "cell 2, site 127, O 138 (Ga2Zn2)", "note": "Its form is shallow in r²SCAN, and may ionise in a larger cell.", "r²SCAN, whole hole": 0.03, "r²SCAN, half a hole": -0.04, "LAK, whole hole": -0.01}, {"note": "Its form is shallow in r²SCAN, and may ionise in a larger cell. Its form leaves a lasting rearrangement of the film.", "r²SCAN, whole hole": -0.49, "r²SCAN, half a hole": -0.51, "LAK, whole hole": -0.48}, {"r²SCAN, whole hole": -0.09, "r²SCAN, half a hole": -0.11, "LAK, whole hole": -0.08}, {"r²SCAN, whole hole": -0.19, "r²SCAN, half a hole": -0.31, "LAK, whole hole": -0.22}, {"r²SCAN, whole hole": -0.28, "r²SCAN, half a hole": -0.37, "LAK, whole hole": -0.29}, {"member": "cell 3, site 74, O 73 (GaZn3)", "r²SCAN, whole hole": -0.49, "r²SCAN, half a hole": -0.75, "LAK, whole hole": -0.52}, {"r²SCAN, whole hole": -0.43, "r²SCAN, half a hole": -0.39, "LAK, whole hole": -0.48}, {"r²SCAN, whole hole": -0.41, "r²SCAN, half a hole": -0.47, "LAK, whole hole": -0.41}, {"member": "cell 4, site 155, O 104 (InGaZn2)", "note": "Its form is shallow in r²SCAN, and may ionise in a larger cell.", "r²SCAN, whole hole": -0.32, "r²SCAN, half a hole": -0.62, "LAK, whole hole": -0.34}, {"member": "cell 4, site 84, O 84 (In2Ga)", "r²SCAN, whole hole": -0.29, "r²SCAN, half a hole": -0.38, "LAK, whole hole": -0.34}, {"r²SCAN, whole hole": -0.44, "r²SCAN, half a hole": -0.6, "LAK, whole hole": -0.39}, {"member": "cell 5, site 154, O 141 (InGaZn2)", "note": "Its form is shallow in r²SCAN, and may ionise in a larger cell. Its form leaves a lasting rearrangement of the film.", "r²SCAN, whole hole": 0.05, "r²SCAN, half a hole": -0.01, "LAK, whole hole": 0.06}, {"r²SCAN, whole hole": -0.86, "r²SCAN, half a hole": -1.02, "LAK, whole hole": -0.84}, {"member": "cell 5, site 88, O 150 (Zn4)", "r²SCAN, whole hole": -0.38, "r²SCAN, half a hole": -0.55, "LAK, whole hole": -0.4}, {"member": "cell 6, site 119, O 92 (InZn3)", "note": "Its form is shallow in r²SCAN, and may ionise in a larger cell.", "r²SCAN, whole hole": -0.16, "r²SCAN, half a hole": -0.36, "LAK, whole hole": -0.13}, {"r²SCAN, whole hole": -0.29, "r²SCAN, half a hole": -0.43, "LAK, whole hole": -0.29}, {"member": "cell 6, site 136, O 127 (In2Zn)", "r²SCAN, whole hole": -0.67, "r²SCAN, half a hole": -0.8, "LAK, whole hole": -0.68}, {"note": "Its form leaves a lasting rearrangement of the film.", "r²SCAN, whole hole": -1.2, "r²SCAN, half a hole": -1.31, "LAK, whole hole": -1.23}, {"r²SCAN, whole hole": -0.55, "r²SCAN, half a hole": -0.76, "LAK, whole hole": -0.55}, {"r²SCAN, whole hole": -0.23, "r²SCAN, half a hole": -0.31, "LAK, whole hole": -0.23}, {"member": "cell 7, site 72, O 147 (In4)", "r²SCAN, whole hole": -0.31, "r²SCAN, half a hole": -0.41, "LAK, whole hole": -0.32}, {"member": "cell 7, site 80, O 133 (InGaZn2)", "r²SCAN, whole hole": 0.14, "r²SCAN, half a hole": 0.03, "LAK, whole hole": 0.12}], "agreement": {"margin": 0.1, "all methods": {"on_each_member's_sign": {"agree": 22, "disagree": 0, "too_close_to_tell": 5}, "on_each_pair's_order": {"agree": 220, "disagree": 4, "too_close_to_tell": 127}}, "r²SCAN, half a hole against r²SCAN, whole hole": {"on_each_member's_sign": {"agree": 23, "disagree": 0, "too_close_to_tell": 4}, "on_each_pair's_order": {"agree": 227, "disagree": 2, "too_close_to_tell": 122}, "mean_difference": -0.11, "mean_absolute_difference_as_percent_of_the_mean_size": 31.0, "mean_absolute_difference_in_changes_between_members_as_percent_of_their_mean_size": 33.0}, "LAK, whole hole against r²SCAN, whole hole": {"on_each_member's_sign": {"agree": 23, "disagree": 0, "too_close_to_tell": 4}, "on_each_pair's_order": {"agree": 255, "disagree": 0, "too_close_to_tell": 96}, "mean_difference": -0.0063, "mean_absolute_difference_as_percent_of_the_mean_size": 6.7, "mean_absolute_difference_in_changes_between_members_as_percent_of_their_mean_size": 11.6}}}, {"quantity": "the change from the perfect film in the mean energy of the most changed O within 4 Å at charge 0, in eV", "methods_and_checks": ["Plane-wave PAW DFT in VASP 6.6.1, with the potentials In_d, Ga_d_GW, Zn, O and H, at 450 eV, in a periodic amorphous cell of about 72 metal atoms, made self-consistent at the one k-point (¼, ¼, ¼). Each run begins with a rough one in PBEsol, which in a charged cell gives a BRMIX warning, as it starts from neutral atoms. Every run is a single point at a structure that r²SCAN relaxed in our DFT code, in a cell that a learned potential had quenched. A defect's structure is a minimum from a search about one site. It needn't be the lowest there, nor its charge the stable one. The cell has one defect for about 100 O, and a uniform background cancels any charge. Its O are matched to the perfect film's by the least movement, which also names any vacant site, and a distance from the defect is from the nearest of that site and its H. The O K edge is the absorption of X-rays by one O's 1s electron, in the dipole approximation, as the mean of three polarisations. The cell is made self-consistent, without spin, with a whole 1s electron or half of one taken from that O and from the cell, in the meta-GGA r²SCAN or LAK. With that density held, the empty levels are found at four special k-points. A line's energy is its level, plus the cost in total energy of the whole hole in the same functional, plus one constant for each method, which puts crystalline ZnO's highest peak at 537.6 eV, the median of seven published spectra, which span 1.1 eV. Lines are Gaussians, 1 eV wide at half height, and there are no vibrations or excitations of a second electron. Everything is for 528 to 548 eV. The edge is where the cross-section first reaches 0.25 Mb, the mean energy is weighted by it, and a peak is a maximum that stands out by 3% of the highest. An initial-state shift is the depth of r²SCAN's 1s level with no hole, less the mean in the perfect cell. For that, the levels of the half of the atoms that lie furthest from the defect are aligned with the perfect cell's. The O is the hydroxyl's, or at a vacancy the one within 4 Å whose level the vacancy changes most, up or down. It's compared with the O at the same site of the perfect film. A film's spectrum would be the mean over all its O. In, Ga and Zn count as bonded to O within 2.65, 2.35 and 2.5 Å, and to H within 2.45, 2.2 and 2.25, and H to O within 1.3. At three sites in r²SCAN with a whole hole, a 3×3×3 mesh in place of the four k-points changed the cross-section by 1% on average, and moved the edge and peaks by at most 0.1 eV, though a faint peak can come or go. No larger cell was tried, and no second code has repeated a spectrum. Six measured peaks of crystalline β-Ga₂O₃, In₂O₃ and Mg(OH)₂ were compared with our nearest ones. On the scale that we had fixed beforehand, from the highest peaks of ZnO and MgO, r²SCAN's with a whole hole were 1.0 eV off on average, or 30% of the peaks' spacing, which misses our bar of 15%. That matched different peaks of MgO, so after seeing the spectra we set the scale here on ZnO alone. On it the miss is 0.5 eV (15%) with a whole hole in either functional, which is no fresh test. Half a hole does as well on the oxides, but gives no separate first peak in the hydroxide. The heights weren't checked, and we found no measured spectrum of a film like these or of a defect."], "members": [{"note": "Its form leaves a lasting rearrangement of the film.", "r²SCAN, whole hole": -0.32, "r²SCAN, half a hole": -0.46, "LAK, whole hole": -0.32}, {"note": "Its form is shallow in r²SCAN, and may ionise in a larger cell.", "r²SCAN, whole hole": 0.03, "r²SCAN, half a hole": -0.05, "LAK, whole hole": 0.05}, {"member": "cell 1, site 143, O 113 (In2Ga)", "note": "Its form leaves a lasting rearrangement of the film.", "r²SCAN, whole hole": -0.01, "r²SCAN, half a hole": 0.03, "LAK, whole hole": -0.02}, {"member": "cell 1, site 152, O 140 (In3Zn)", "note": "Its form is shallow in r²SCAN, and may ionise in a larger cell.", "r²SCAN, whole hole": -0.21, "r²SCAN, half a hole": -0.32, "LAK, whole hole": -0.19}, {"r²SCAN, whole hole": 0.02, "r²SCAN, half a hole": 0.07, "LAK, whole hole": -0.01}, {"member": "cell 2, site 127, O 138 (Ga2Zn2)", "note": "Its form is shallow in r²SCAN, and may ionise in a larger cell.", "r²SCAN, whole hole": 0.13, "r²SCAN, half a hole": 0.03, "LAK, whole hole": 0.13}, {"note": "Its form is shallow in r²SCAN, and may ionise in a larger cell. Its form leaves a lasting rearrangement of the film.", "r²SCAN, whole hole": -0.07, "r²SCAN, half a hole": -0.21, "LAK, whole hole": -0.05}, {"r²SCAN, whole hole": -0.36, "r²SCAN, half a hole": -0.45, "LAK, whole hole": -0.37}, {"r²SCAN, whole hole": 0.0, "r²SCAN, half a hole": -0.06, "LAK, whole hole": -0.01}, {"r²SCAN, whole hole": -0.11, "r²SCAN, half a hole": -0.29, "LAK, whole hole": -0.12}, {"member": "cell 3, site 74, O 73 (GaZn3)", "r²SCAN, whole hole": 0.03, "r²SCAN, half a hole": -0.08, "LAK, whole hole": 0.02}, {"r²SCAN, whole hole": 0.08, "r²SCAN, half a hole": -0.07, "LAK, whole hole": 0.09}, {"r²SCAN, whole hole": 0.11, "r²SCAN, half a hole": 0.07, "LAK, whole hole": 0.12}, {"member": "cell 4, site 155, O 104 (InGaZn2)", "note": "Its form is shallow in r²SCAN, and may ionise in a larger cell.", "r²SCAN, whole hole": -0.12, "r²SCAN, half a hole": -0.22, "LAK, whole hole": -0.11}, {"member": "cell 4, site 84, O 84 (In2Ga)", "r²SCAN, whole hole": -0.27, "r²SCAN, half a hole": -0.35, "LAK, whole hole": -0.29}, {"r²SCAN, whole hole": -0.05, "r²SCAN, half a hole": -0.13, "LAK, whole hole": -0.09}, {"member": "cell 5, site 154, O 141 (InGaZn2)", "note": "Its form is shallow in r²SCAN, and may ionise in a larger cell. Its form leaves a lasting rearrangement of the film.", "r²SCAN, whole hole": -0.31, "r²SCAN, half a hole": -0.4, "LAK, whole hole": -0.32}, {"r²SCAN, whole hole": 0.05, "r²SCAN, half a hole": -0.17, "LAK, whole hole": 0.06}, {"member": "cell 5, site 88, O 150 (Zn4)", "r²SCAN, whole hole": 0.01, "r²SCAN, half a hole": -0.09, "LAK, whole hole": 0.0}, {"member": "cell 6, site 119, O 92 (InZn3)", "note": "Its form is shallow in r²SCAN, and may ionise in a larger cell.", "r²SCAN, whole hole": -0.46, "r²SCAN, half a hole": -0.55, "LAK, whole hole": -0.46}, {"r²SCAN, whole hole": -0.28, "r²SCAN, half a hole": -0.53, "LAK, whole hole": -0.29}, {"member": "cell 6, site 136, O 127 (In2Zn)", "r²SCAN, whole hole": 0.0, "r²SCAN, half a hole": -0.08, "LAK, whole hole": 0.0}, {"note": "Its form leaves a lasting rearrangement of the film.", "r²SCAN, whole hole": -0.03, "r²SCAN, half a hole": -0.31, "LAK, whole hole": -0.04}, {"r²SCAN, whole hole": 0.03, "r²SCAN, half a hole": -0.1, "LAK, whole hole": 0.04}, {"r²SCAN, whole hole": 0.12, "r²SCAN, half a hole": 0.04, "LAK, whole hole": 0.13}, {"member": "cell 7, site 72, O 147 (In4)", "r²SCAN, whole hole": -0.2, "r²SCAN, half a hole": -0.3, "LAK, whole hole": -0.2}, {"member": "cell 7, site 80, O 133 (InGaZn2)", "r²SCAN, whole hole": -0.05, "r²SCAN, half a hole": -0.14, "LAK, whole hole": -0.06}], "agreement": {"margin": 0.1, "all methods": {"on_each_member's_sign": {"agree": 10, "disagree": 0, "too_close_to_tell": 17}, "on_each_pair's_order": {"agree": 190, "disagree": 0}}, "r²SCAN, half a hole against r²SCAN, whole hole": {"on_each_member's_sign": {"agree": 10, "disagree": 0, "too_close_to_tell": 17}, "on_each_pair's_order": {"agree": 194, "disagree": 0, "too_close_to_tell": 157}, "mean_difference": -0.107, "mean_absolute_difference_as_percent_of_the_mean_size": 88.4, "mean_absolute_difference_in_changes_between_members_as_percent_of_their_mean_size": 40.8}, "LAK, whole hole against r²SCAN, whole hole": {"on_each_member's_sign": {"agree": 13, "disagree": 0, "too_close_to_tell": 14}, "on_each_pair's_order": {"agree": 209, "disagree": 0, "too_close_to_tell": 142}, "mean_difference": -0.00259, "mean_absolute_difference_as_percent_of_the_mean_size": 9.0, "mean_absolute_difference_in_changes_between_members_as_percent_of_their_mean_size": 8.8}}}, {"quantity": "the edge of the most changed O within 4 Å at charge +2, in eV", "methods_and_checks": ["Plane-wave PAW DFT in VASP 6.6.1, with the potentials In_d, Ga_d_GW, Zn, O and H, at 450 eV, in a periodic amorphous cell of about 72 metal atoms, made self-consistent at the one k-point (¼, ¼, ¼). Each run begins with a rough one in PBEsol, which in a charged cell gives a BRMIX warning, as it starts from neutral atoms. Every run is a single point at a structure that r²SCAN relaxed in our DFT code, in a cell that a learned potential had quenched. A defect's structure is a minimum from a search about one site. It needn't be the lowest there, nor its charge the stable one. The cell has one defect for about 100 O, and a uniform background cancels any charge. Its O are matched to the perfect film's by the least movement, which also names any vacant site, and a distance from the defect is from the nearest of that site and its H. The O K edge is the absorption of X-rays by one O's 1s electron, in the dipole approximation, as the mean of three polarisations. The cell is made self-consistent, without spin, with a whole 1s electron or half of one taken from that O and from the cell, in the meta-GGA r²SCAN or LAK. With that density held, the empty levels are found at four special k-points. A line's energy is its level, plus the cost in total energy of the whole hole in the same functional, plus one constant for each method, which puts crystalline ZnO's highest peak at 537.6 eV, the median of seven published spectra, which span 1.1 eV. Lines are Gaussians, 1 eV wide at half height, and there are no vibrations or excitations of a second electron. Everything is for 528 to 548 eV. The edge is where the cross-section first reaches 0.25 Mb, the mean energy is weighted by it, and a peak is a maximum that stands out by 3% of the highest. An initial-state shift is the depth of r²SCAN's 1s level with no hole, less the mean in the perfect cell. For that, the levels of the half of the atoms that lie furthest from the defect are aligned with the perfect cell's. The O is the hydroxyl's, or at a vacancy the one within 4 Å whose level the vacancy changes most, up or down. It's compared with the O at the same site of the perfect film. A film's spectrum would be the mean over all its O. The initial-state shifts aren't corrected for the charged defect's periodic images or background. In, Ga and Zn count as bonded to O within 2.65, 2.35 and 2.5 Å, and to H within 2.45, 2.2 and 2.25, and H to O within 1.3. At three sites in r²SCAN with a whole hole, a 3×3×3 mesh in place of the four k-points changed the cross-section by 1% on average, and moved the edge and peaks by at most 0.1 eV, though a faint peak can come or go. No larger cell was tried, and no second code has repeated a spectrum. Six measured peaks of crystalline β-Ga₂O₃, In₂O₃ and Mg(OH)₂ were compared with our nearest ones. On the scale that we had fixed beforehand, from the highest peaks of ZnO and MgO, r²SCAN's with a whole hole were 1.0 eV off on average, or 30% of the peaks' spacing, which misses our bar of 15%. That matched different peaks of MgO, so after seeing the spectra we set the scale here on ZnO alone. On it the miss is 0.5 eV (15%) with a whole hole in either functional, which is no fresh test. Half a hole does as well on the oxides, but gives no separate first peak in the hydroxide. The heights weren't checked, and we found no measured spectrum of a film like these or of a defect."], "members": [{"note": "Its form leaves a lasting rearrangement of the film.", "r²SCAN, whole hole": 531.69, "r²SCAN, half a hole": 531.61, "LAK, whole hole": 531.61}, {"r²SCAN, whole hole": 531.25, "r²SCAN, half a hole": 530.97}, {"member": "cell 1, site 143, O 99 (Zn4)", "note": "Its form lies over another that a wider search found at its site.", "r²SCAN, whole hole": 531.09, "r²SCAN, half a hole": 530.84, "LAK, whole hole": 530.89}, {"member": "cell 1, site 143, from a later search, O 79 (InZn3)", "r²SCAN, half a hole": 531.11}, {"member": "cell 1, site 152, O 140 (In3Zn)", "r²SCAN, whole hole": 532.09, "r²SCAN, half a hole": 531.89, "LAK, whole hole": 531.99}, {"note": "Its form lies over another that a wider search found at its site.", "r²SCAN, whole hole": 532.76, "r²SCAN, half a hole": 532.65, "LAK, whole hole": 532.72}, {"member": "cell 2, site 127, O 72 (In2Zn2)", "note": "Its form leaves a lasting rearrangement of the film.", "r²SCAN, whole hole": 531.26, "r²SCAN, half a hole": 531.03, "LAK, whole hole": 531.17}, {"member": "cell 2, site 155, O 100 (InZn3)", "r²SCAN, whole hole": 531.91, "r²SCAN, half a hole": 531.7, "LAK, whole hole": 531.78}, {"r²SCAN, whole hole": 531.23, "r²SCAN, half a hole": 530.97}, {"r²SCAN, whole hole": 530.97, "r²SCAN, half a hole": 530.84, "LAK, whole hole": 530.75}, {"member": "cell 3, site 135, O 135 (In3Zn)", "r²SCAN, whole hole": 531.35}, {"note": "Its form leaves a lasting rearrangement of the film.", "r²SCAN, whole hole": 531.93, "r²SCAN, half a hole": 531.67}, {"member": "cell 3, site 74, O 128 (InZn3)", "note": "Its form leaves a lasting rearrangement of the film. Its form lies over another that a wider search found at its site.", "r²SCAN, whole hole": 531.7, "r²SCAN, half a hole": 531.53}, {"r²SCAN, half a hole": 531.53}, {"note": "Its form leaves a lasting rearrangement of the film.", "r²SCAN, half a hole": 531.26, "LAK, whole hole": 531.33}, {"member": "cell 4, site 155, O 104 (InGaZn2)", "r²SCAN, whole hole": 532.21, "r²SCAN, half a hole": 532.02, "LAK, whole hole": 532.09}, {"member": "cell 4, site 84, O 75 (InZn3)", "note": "Its form lies over another that a wider search found at its site.", "r²SCAN, whole hole": 531.61, "r²SCAN, half a hole": 531.36}, {"note": "Its form leaves a lasting rearrangement of the film.", "r²SCAN, whole hole": 531.18, "r²SCAN, half a hole": 531.06}, {"member": "cell 5, site 154, O 157 (Ga2Zn)", "r²SCAN, whole hole": 532.29, "r²SCAN, half a hole": 532.36, "LAK, whole hole": 532.19}, {"member": "cell 5, site 73, O 100 (In2GaZn2)", "r²SCAN, whole hole": 531.65, "r²SCAN, half a hole": 531.41, "LAK, whole hole": 531.56}, {"member": "cell 5, site 88, O 102 (Zn4)", "note": "Its form leaves a lasting rearrangement of the film.", "r²SCAN, whole hole": 532.12, "r²SCAN, half a hole": 531.9, "LAK, whole hole": 531.96}, {"member": "cell 6, site 119, O 80 (In3Ga)", "r²SCAN, whole hole": 532.0, "LAK, whole hole": 531.97}, {"r²SCAN, whole hole": 531.99, "r²SCAN, half a hole": 531.81, "LAK, whole hole": 531.89}, {"member": "cell 6, site 136, O 95 (In2Ga)", "r²SCAN, half a hole": 531.19, "LAK, whole hole": 531.26}, {"note": "Its form leaves a lasting rearrangement of the film.", "r²SCAN, whole hole": 531.15, "r²SCAN, half a hole": 530.94, "LAK, whole hole": 531.07}, {"r²SCAN, whole hole": 531.49, "r²SCAN, half a hole": 531.31, "LAK, whole hole": 531.35}, {"r²SCAN, whole hole": 531.6, "r²SCAN, half a hole": 531.38}, {"member": "cell 7, site 72, O 150 (GaZn3)", "note": "Its form lies over another that a wider search found at its site.", "r²SCAN, whole hole": 532.0, "r²SCAN, half a hole": 531.88, "LAK, whole hole": 531.85}, {"member": "cell 7, site 72, from a later search, O 127 (InGaZn2)", "note": "Its form leaves a lasting rearrangement of the film.", "r²SCAN, whole hole": 531.84, "r²SCAN, half a hole": 531.74, "LAK, whole hole": 531.73}, {"member": "cell 7, site 80, O 133 (InGaZn2)", "note": "Its form leaves a lasting rearrangement of the film. Its form lies over another that a wider search found at its site.", "r²SCAN, whole hole": 532.26, "r²SCAN, half a hole": 532.22, "LAK, whole hole": 532.11}]}, {"quantity": "the mean energy of the most changed O within 4 Å at charge +2, in eV", "methods_and_checks": ["Plane-wave PAW DFT in VASP 6.6.1, with the potentials In_d, Ga_d_GW, Zn, O and H, at 450 eV, in a periodic amorphous cell of about 72 metal atoms, made self-consistent at the one k-point (¼, ¼, ¼). Each run begins with a rough one in PBEsol, which in a charged cell gives a BRMIX warning, as it starts from neutral atoms. Every run is a single point at a structure that r²SCAN relaxed in our DFT code, in a cell that a learned potential had quenched. A defect's structure is a minimum from a search about one site. It needn't be the lowest there, nor its charge the stable one. The cell has one defect for about 100 O, and a uniform background cancels any charge. Its O are matched to the perfect film's by the least movement, which also names any vacant site, and a distance from the defect is from the nearest of that site and its H. The O K edge is the absorption of X-rays by one O's 1s electron, in the dipole approximation, as the mean of three polarisations. The cell is made self-consistent, without spin, with a whole 1s electron or half of one taken from that O and from the cell, in the meta-GGA r²SCAN or LAK. With that density held, the empty levels are found at four special k-points. A line's energy is its level, plus the cost in total energy of the whole hole in the same functional, plus one constant for each method, which puts crystalline ZnO's highest peak at 537.6 eV, the median of seven published spectra, which span 1.1 eV. Lines are Gaussians, 1 eV wide at half height, and there are no vibrations or excitations of a second electron. Everything is for 528 to 548 eV. The edge is where the cross-section first reaches 0.25 Mb, the mean energy is weighted by it, and a peak is a maximum that stands out by 3% of the highest. An initial-state shift is the depth of r²SCAN's 1s level with no hole, less the mean in the perfect cell. For that, the levels of the half of the atoms that lie furthest from the defect are aligned with the perfect cell's. The O is the hydroxyl's, or at a vacancy the one within 4 Å whose level the vacancy changes most, up or down. It's compared with the O at the same site of the perfect film. A film's spectrum would be the mean over all its O. The initial-state shifts aren't corrected for the charged defect's periodic images or background. In, Ga and Zn count as bonded to O within 2.65, 2.35 and 2.5 Å, and to H within 2.45, 2.2 and 2.25, and H to O within 1.3. At three sites in r²SCAN with a whole hole, a 3×3×3 mesh in place of the four k-points changed the cross-section by 1% on average, and moved the edge and peaks by at most 0.1 eV, though a faint peak can come or go. No larger cell was tried, and no second code has repeated a spectrum. Six measured peaks of crystalline β-Ga₂O₃, In₂O₃ and Mg(OH)₂ were compared with our nearest ones. On the scale that we had fixed beforehand, from the highest peaks of ZnO and MgO, r²SCAN's with a whole hole were 1.0 eV off on average, or 30% of the peaks' spacing, which misses our bar of 15%. That matched different peaks of MgO, so after seeing the spectra we set the scale here on ZnO alone. On it the miss is 0.5 eV (15%) with a whole hole in either functional, which is no fresh test. Half a hole does as well on the oxides, but gives no separate first peak in the hydroxide. The heights weren't checked, and we found no measured spectrum of a film like these or of a defect."], "members": [{"note": "Its form leaves a lasting rearrangement of the film.", "r²SCAN, whole hole": 538.78, "r²SCAN, half a hole": 539.04, "LAK, whole hole": 538.74}, {"r²SCAN, whole hole": 538.46, "r²SCAN, half a hole": 538.51, "LAK, whole hole": 538.42}, {"member": "cell 1, site 143, O 99 (Zn4)", "note": "Its form lies over another that a wider search found at its site.", "r²SCAN, whole hole": 538.78, "r²SCAN, half a hole": 538.91, "LAK, whole hole": 538.69}, {"member": "cell 1, site 143, from a later search, O 79 (InZn3)", "r²SCAN, whole hole": 538.23, "r²SCAN, half a hole": 538.41, "LAK, whole hole": 538.19}, {"member": "cell 1, site 152, O 140 (In3Zn)", "r²SCAN, whole hole": 538.51, "r²SCAN, half a hole": 538.62, "LAK, whole hole": 538.47}, {"note": "Its form lies over another that a wider search found at its site.", "r²SCAN, whole hole": 538.02, "r²SCAN, half a hole": 538.3, "LAK, whole hole": 537.97}, {"member": "cell 2, site 127, O 72 (In2Zn2)", "note": "Its form leaves a lasting rearrangement of the film.", "r²SCAN, whole hole": 538.77, "r²SCAN, half a hole": 538.79, "LAK, whole hole": 538.71}, {"member": "cell 2, site 155, O 100 (InZn3)", "r²SCAN, whole hole": 538.66, "r²SCAN, half a hole": 538.83, "LAK, whole hole": 538.6}, {"r²SCAN, whole hole": 537.88, "r²SCAN, half a hole": 537.89, "LAK, whole hole": 537.83}, {"r²SCAN, whole hole": 538.6, "r²SCAN, half a hole": 538.79, "LAK, whole hole": 538.54}, {"member": "cell 3, site 135, O 135 (In3Zn)", "r²SCAN, whole hole": 538.36, "r²SCAN, half a hole": 538.47, "LAK, whole hole": 538.34}, {"note": "Its form leaves a lasting rearrangement of the film.", "r²SCAN, whole hole": 538.09, "r²SCAN, half a hole": 538.29, "LAK, whole hole": 538.03}, {"member": "cell 3, site 74, O 128 (InZn3)", "note": "Its form leaves a lasting rearrangement of the film. Its form lies over another that a wider search found at its site.", "r²SCAN, whole hole": 538.55, "r²SCAN, half a hole": 538.65, "LAK, whole hole": 538.47}, {"r²SCAN, whole hole": 538.31, "r²SCAN, half a hole": 538.42, "LAK, whole hole": 538.25}, {"note": "Its form leaves a lasting rearrangement of the film.", "r²SCAN, whole hole": 538.51, "r²SCAN, half a hole": 538.7, "LAK, whole hole": 538.47}, {"member": "cell 4, site 155, O 104 (InGaZn2)", "r²SCAN, whole hole": 538.7, "r²SCAN, half a hole": 539.02, "LAK, whole hole": 538.67}, {"member": "cell 4, site 84, O 75 (InZn3)", "note": "Its form lies over another that a wider search found at its site.", "r²SCAN, whole hole": 538.4, "r²SCAN, half a hole": 538.64, "LAK, whole hole": 538.35}, {"note": "Its form leaves a lasting rearrangement of the film.", "r²SCAN, whole hole": 538.45, "r²SCAN, half a hole": 538.48, "LAK, whole hole": 538.42}, {"member": "cell 5, site 154, O 157 (Ga2Zn)", "r²SCAN, whole hole": 538.48, "r²SCAN, half a hole": 538.8, "LAK, whole hole": 538.47}, {"member": "cell 5, site 73, O 100 (In2GaZn2)", "r²SCAN, whole hole": 538.57, "r²SCAN, half a hole": 538.71, "LAK, whole hole": 538.55}, {"member": "cell 5, site 88, O 102 (Zn4)", "note": "Its form leaves a lasting rearrangement of the film.", "r²SCAN, whole hole": 538.64, "r²SCAN, half a hole": 538.83, "LAK, whole hole": 538.57}, {"member": "cell 6, site 119, O 80 (In3Ga)", "r²SCAN, whole hole": 538.12, "r²SCAN, half a hole": 538.25, "LAK, whole hole": 538.12}, {"r²SCAN, whole hole": 538.52, "r²SCAN, half a hole": 538.77, "LAK, whole hole": 538.45}, {"member": "cell 6, site 136, O 95 (In2Ga)", "r²SCAN, whole hole": 538.59, "r²SCAN, half a hole": 538.79, "LAK, whole hole": 538.55}, {"note": "Its form leaves a lasting rearrangement of the film.", "r²SCAN, whole hole": 538.17, "r²SCAN, half a hole": 538.15, "LAK, whole hole": 538.11}, {"r²SCAN, whole hole": 538.5, "r²SCAN, half a hole": 538.6, "LAK, whole hole": 538.44}, {"r²SCAN, whole hole": 538.12, "r²SCAN, half a hole": 538.16, "LAK, whole hole": 538.11}, {"member": "cell 7, site 72, O 150 (GaZn3)", "note": "Its form lies over another that a wider search found at its site.", "r²SCAN, whole hole": 539.0, "r²SCAN, half a hole": 539.19, "LAK, whole hole": 538.92}, {"member": "cell 7, site 72, from a later search, O 127 (InGaZn2)", "note": "Its form leaves a lasting rearrangement of the film.", "r²SCAN, whole hole": 538.3, "r²SCAN, half a hole": 538.4, "LAK, whole hole": 538.23}, {"member": "cell 7, site 80, O 133 (InGaZn2)", "note": "Its form leaves a lasting rearrangement of the film. Its form lies over another that a wider search found at its site.", "r²SCAN, whole hole": 538.6, "r²SCAN, half a hole": 538.94, "LAK, whole hole": 538.55}], "agreement": {"margin": 0.1, "all methods": {"on_each_member's_sign": {"agree": 30, "disagree": 0}, "on_each_pair's_order": {"agree": 298, "disagree": 3, "too_close_to_tell": 134}}, "r²SCAN, half a hole against r²SCAN, whole hole": {"on_each_member's_sign": {"agree": 30, "disagree": 0}, "on_each_pair's_order": {"agree": 305, "disagree": 2, "too_close_to_tell": 128}, "mean_difference": 0.156, "mean_absolute_difference_as_percent_of_the_mean_size": 0.0, "mean_absolute_difference_in_changes_between_members_as_percent_of_their_mean_size": 38.0}, "LAK, whole hole against r²SCAN, whole hole": {"on_each_member's_sign": {"agree": 30, "disagree": 0}, "on_each_pair's_order": {"agree": 325, "disagree": 0}, "mean_difference": -0.048, "mean_absolute_difference_as_percent_of_the_mean_size": 0.0, "mean_absolute_difference_in_changes_between_members_as_percent_of_their_mean_size": 8.6}}}, {"quantity": "the change from the perfect film in the edge of the most changed O within 4 Å at charge +2, in eV", "methods_and_checks": ["Plane-wave PAW DFT in VASP 6.6.1, with the potentials In_d, Ga_d_GW, Zn, O and H, at 450 eV, in a periodic amorphous cell of about 72 metal atoms, made self-consistent at the one k-point (¼, ¼, ¼). Each run begins with a rough one in PBEsol, which in a charged cell gives a BRMIX warning, as it starts from neutral atoms. Every run is a single point at a structure that r²SCAN relaxed in our DFT code, in a cell that a learned potential had quenched. A defect's structure is a minimum from a search about one site. It needn't be the lowest there, nor its charge the stable one. The cell has one defect for about 100 O, and a uniform background cancels any charge. Its O are matched to the perfect film's by the least movement, which also names any vacant site, and a distance from the defect is from the nearest of that site and its H. The O K edge is the absorption of X-rays by one O's 1s electron, in the dipole approximation, as the mean of three polarisations. The cell is made self-consistent, without spin, with a whole 1s electron or half of one taken from that O and from the cell, in the meta-GGA r²SCAN or LAK. With that density held, the empty levels are found at four special k-points. A line's energy is its level, plus the cost in total energy of the whole hole in the same functional, plus one constant for each method, which puts crystalline ZnO's highest peak at 537.6 eV, the median of seven published spectra, which span 1.1 eV. Lines are Gaussians, 1 eV wide at half height, and there are no vibrations or excitations of a second electron. Everything is for 528 to 548 eV. The edge is where the cross-section first reaches 0.25 Mb, the mean energy is weighted by it, and a peak is a maximum that stands out by 3% of the highest. An initial-state shift is the depth of r²SCAN's 1s level with no hole, less the mean in the perfect cell. For that, the levels of the half of the atoms that lie furthest from the defect are aligned with the perfect cell's. The O is the hydroxyl's, or at a vacancy the one within 4 Å whose level the vacancy changes most, up or down. It's compared with the O at the same site of the perfect film. A film's spectrum would be the mean over all its O. The initial-state shifts aren't corrected for the charged defect's periodic images or background. In, Ga and Zn count as bonded to O within 2.65, 2.35 and 2.5 Å, and to H within 2.45, 2.2 and 2.25, and H to O within 1.3. At three sites in r²SCAN with a whole hole, a 3×3×3 mesh in place of the four k-points changed the cross-section by 1% on average, and moved the edge and peaks by at most 0.1 eV, though a faint peak can come or go. No larger cell was tried, and no second code has repeated a spectrum. Six measured peaks of crystalline β-Ga₂O₃, In₂O₃ and Mg(OH)₂ were compared with our nearest ones. On the scale that we had fixed beforehand, from the highest peaks of ZnO and MgO, r²SCAN's with a whole hole were 1.0 eV off on average, or 30% of the peaks' spacing, which misses our bar of 15%. That matched different peaks of MgO, so after seeing the spectra we set the scale here on ZnO alone. On it the miss is 0.5 eV (15%) with a whole hole in either functional, which is no fresh test. Half a hole does as well on the oxides, but gives no separate first peak in the hydroxide. The heights weren't checked, and we found no measured spectrum of a film like these or of a defect."], "members": [{"note": "Its form leaves a lasting rearrangement of the film.", "r²SCAN, whole hole": -0.02, "r²SCAN, half a hole": 0.01, "LAK, whole hole": -0.04}, {"r²SCAN, whole hole": -0.56, "r²SCAN, half a hole": -0.67, "LAK, whole hole": -0.63}, {"member": "cell 1, site 143, O 99 (Zn4)", "note": "Its form lies over another that a wider search found at its site.", "r²SCAN, whole hole": -0.27, "r²SCAN, half a hole": -0.25, "LAK, whole hole": -0.4}, {"member": "cell 1, site 143, from a later search, O 79 (InZn3)", "r²SCAN, whole hole": -0.37, "r²SCAN, half a hole": -0.4, "LAK, whole hole": -0.37}, {"member": "cell 1, site 152, O 140 (In3Zn)", "r²SCAN, whole hole": 0.15, "r²SCAN, half a hole": 0.16, "LAK, whole hole": 0.09}, {"note": "Its form lies over another that a wider search found at its site.", "r²SCAN, whole hole": -0.02, "r²SCAN, half a hole": -0.2, "LAK, whole hole": -0.02}, {"member": "cell 2, site 127, O 72 (In2Zn2)", "note": "Its form leaves a lasting rearrangement of the film.", "r²SCAN, whole hole": 0.15, "r²SCAN, half a hole": 0.15, "LAK, whole hole": 0.13}, {"member": "cell 2, site 155, O 100 (InZn3)", "r²SCAN, whole hole": -0.03, "r²SCAN, half a hole": 0.02, "LAK, whole hole": -0.1}, {"r²SCAN, whole hole": -0.58, "r²SCAN, half a hole": -0.63, "LAK, whole hole": -0.61}, {"r²SCAN, whole hole": -1.16, "r²SCAN, half a hole": -1.06, "LAK, whole hole": -1.3}, {"member": "cell 3, site 135, O 135 (In3Zn)", "r²SCAN, whole hole": -0.31, "r²SCAN, half a hole": -0.33, "LAK, whole hole": -0.38}, {"note": "Its form leaves a lasting rearrangement of the film.", "r²SCAN, whole hole": 0.27, "r²SCAN, half a hole": 0.13, "LAK, whole hole": 0.19}, {"member": "cell 3, site 74, O 128 (InZn3)", "note": "Its form leaves a lasting rearrangement of the film. Its form lies over another that a wider search found at its site.", "r²SCAN, whole hole": 0.0, "r²SCAN, half a hole": 0.02, "LAK, whole hole": -0.14}, {"r²SCAN, whole hole": 0.18, "r²SCAN, half a hole": 0.24, "LAK, whole hole": 0.04}, {"note": "Its form leaves a lasting rearrangement of the film.", "r²SCAN, whole hole": -0.49, "r²SCAN, half a hole": -0.47, "LAK, whole hole": -0.5}, {"member": "cell 4, site 155, O 104 (InGaZn2)", "r²SCAN, whole hole": -0.4, "r²SCAN, half a hole": -0.62, "LAK, whole hole": -0.5}, {"member": "cell 4, site 84, O 75 (InZn3)", "note": "Its form lies over another that a wider search found at its site.", "r²SCAN, whole hole": -0.23, "r²SCAN, half a hole": -0.41, "LAK, whole hole": -0.38}, {"note": "Its form leaves a lasting rearrangement of the film.", "r²SCAN, whole hole": -0.87, "r²SCAN, half a hole": -0.86, "LAK, whole hole": -0.89}, {"member": "cell 5, site 154, O 157 (Ga2Zn)", "r²SCAN, whole hole": -0.12, "r²SCAN, half a hole": -0.03, "LAK, whole hole": -0.12}, {"member": "cell 5, site 73, O 100 (In2GaZn2)", "r²SCAN, whole hole": -0.01, "r²SCAN, half a hole": -0.01, "LAK, whole hole": -0.04}, {"member": "cell 5, site 88, O 102 (Zn4)", "note": "Its form leaves a lasting rearrangement of the film.", "r²SCAN, whole hole": 0.21, "r²SCAN, half a hole": 0.08, "LAK, whole hole": 0.25}, {"member": "cell 6, site 119, O 80 (In3Ga)", "r²SCAN, whole hole": -0.01, "r²SCAN, half a hole": 0.01, "LAK, whole hole": -0.04}, {"r²SCAN, whole hole": -0.4, "r²SCAN, half a hole": -0.48, "LAK, whole hole": -0.47}, {"member": "cell 6, site 136, O 95 (In2Ga)", "r²SCAN, whole hole": 0.19, "r²SCAN, half a hole": 0.13, "LAK, whole hole": 0.22}, {"note": "Its form leaves a lasting rearrangement of the film.", "r²SCAN, whole hole": -0.08, "r²SCAN, half a hole": -0.11, "LAK, whole hole": -0.12}, {"r²SCAN, whole hole": -0.33, "r²SCAN, half a hole": -0.43, "LAK, whole hole": -0.35}, {"r²SCAN, whole hole": -0.22, "r²SCAN, half a hole": -0.25, "LAK, whole hole": -0.27}, {"member": "cell 7, site 72, O 150 (GaZn3)", "note": "Its form lies over another that a wider search found at its site.", "r²SCAN, whole hole": 0.17, "r²SCAN, half a hole": 0.16, "LAK, whole hole": 0.14}, {"member": "cell 7, site 72, from a later search, O 127 (InGaZn2)", "note": "Its form leaves a lasting rearrangement of the film.", "r²SCAN, whole hole": 0.09, "r²SCAN, half a hole": 0.0, "LAK, whole hole": 0.08}, {"member": "cell 7, site 80, O 133 (InGaZn2)", "note": "Its form leaves a lasting rearrangement of the film. Its form lies over another that a wider search found at its site.", "r²SCAN, whole hole": 0.5, "r²SCAN, half a hole": 0.49, "LAK, whole hole": 0.41}], "agreement": {"margin": 0.1, "all methods": {"on_each_member's_sign": {"agree": 18, "disagree": 0, "too_close_to_tell": 12}, "on_each_pair's_order": {"agree": 325, "disagree": 4}}, "r²SCAN, half a hole against r²SCAN, whole hole": {"on_each_member's_sign": {"agree": 20, "disagree": 0, "too_close_to_tell": 10}, "on_each_pair's_order": {"agree": 335, "disagree": 0, "too_close_to_tell": 100}, "mean_difference": -0.0347, "mean_absolute_difference_as_percent_of_the_mean_size": 22.6, "mean_absolute_difference_in_changes_between_members_as_percent_of_their_mean_size": 23.0}, "LAK, whole hole against r²SCAN, whole hole": {"on_each_member's_sign": {"agree": 20, "disagree": 0, "too_close_to_tell": 10}, "on_each_pair's_order": {"agree": 341, "disagree": 0, "too_close_to_tell": 94}, "mean_difference": -0.0517, "mean_absolute_difference_as_percent_of_the_mean_size": 20.1, "mean_absolute_difference_in_changes_between_members_as_percent_of_their_mean_size": 14.9}}}, {"quantity": "the change from the perfect film in the mean energy of the most changed O within 4 Å at charge +2, in eV", "methods_and_checks": ["Plane-wave PAW DFT in VASP 6.6.1, with the potentials In_d, Ga_d_GW, Zn, O and H, at 450 eV, in a periodic amorphous cell of about 72 metal atoms, made self-consistent at the one k-point (¼, ¼, ¼). Each run begins with a rough one in PBEsol, which in a charged cell gives a BRMIX warning, as it starts from neutral atoms. Every run is a single point at a structure that r²SCAN relaxed in our DFT code, in a cell that a learned potential had quenched. A defect's structure is a minimum from a search about one site. It needn't be the lowest there, nor its charge the stable one. The cell has one defect for about 100 O, and a uniform background cancels any charge. Its O are matched to the perfect film's by the least movement, which also names any vacant site, and a distance from the defect is from the nearest of that site and its H. The O K edge is the absorption of X-rays by one O's 1s electron, in the dipole approximation, as the mean of three polarisations. The cell is made self-consistent, without spin, with a whole 1s electron or half of one taken from that O and from the cell, in the meta-GGA r²SCAN or LAK. With that density held, the empty levels are found at four special k-points. A line's energy is its level, plus the cost in total energy of the whole hole in the same functional, plus one constant for each method, which puts crystalline ZnO's highest peak at 537.6 eV, the median of seven published spectra, which span 1.1 eV. Lines are Gaussians, 1 eV wide at half height, and there are no vibrations or excitations of a second electron. Everything is for 528 to 548 eV. The edge is where the cross-section first reaches 0.25 Mb, the mean energy is weighted by it, and a peak is a maximum that stands out by 3% of the highest. An initial-state shift is the depth of r²SCAN's 1s level with no hole, less the mean in the perfect cell. For that, the levels of the half of the atoms that lie furthest from the defect are aligned with the perfect cell's. The O is the hydroxyl's, or at a vacancy the one within 4 Å whose level the vacancy changes most, up or down. It's compared with the O at the same site of the perfect film. A film's spectrum would be the mean over all its O. The initial-state shifts aren't corrected for the charged defect's periodic images or background. In, Ga and Zn count as bonded to O within 2.65, 2.35 and 2.5 Å, and to H within 2.45, 2.2 and 2.25, and H to O within 1.3. At three sites in r²SCAN with a whole hole, a 3×3×3 mesh in place of the four k-points changed the cross-section by 1% on average, and moved the edge and peaks by at most 0.1 eV, though a faint peak can come or go. No larger cell was tried, and no second code has repeated a spectrum. Six measured peaks of crystalline β-Ga₂O₃, In₂O₃ and Mg(OH)₂ were compared with our nearest ones. On the scale that we had fixed beforehand, from the highest peaks of ZnO and MgO, r²SCAN's with a whole hole were 1.0 eV off on average, or 30% of the peaks' spacing, which misses our bar of 15%. That matched different peaks of MgO, so after seeing the spectra we set the scale here on ZnO alone. On it the miss is 0.5 eV (15%) with a whole hole in either functional, which is no fresh test. Half a hole does as well on the oxides, but gives no separate first peak in the hydroxide. The heights weren't checked, and we found no measured spectrum of a film like these or of a defect."], "members": [{"note": "Its form leaves a lasting rearrangement of the film.", "r²SCAN, whole hole": 0.14, "r²SCAN, half a hole": 0.13, "LAK, whole hole": 0.13}, {"r²SCAN, whole hole": 0.55, "r²SCAN, half a hole": 0.46, "LAK, whole hole": 0.55}, {"member": "cell 1, site 143, O 99 (Zn4)", "note": "Its form lies over another that a wider search found at its site.", "r²SCAN, whole hole": 0.03, "r²SCAN, half a hole": 0.01, "LAK, whole hole": -0.03}, {"member": "cell 1, site 143, from a later search, O 79 (InZn3)", "r²SCAN, whole hole": -0.17, "r²SCAN, half a hole": -0.09, "LAK, whole hole": -0.16}, {"member": "cell 1, site 152, O 140 (In3Zn)", "r²SCAN, whole hole": -0.29, "r²SCAN, half a hole": -0.35, "LAK, whole hole": -0.3}, {"note": "Its form lies over another that a wider search found at its site.", "r²SCAN, whole hole": -0.59, "r²SCAN, half a hole": -0.57, "LAK, whole hole": -0.61}, {"member": "cell 2, site 127, O 72 (In2Zn2)", "note": "Its form leaves a lasting rearrangement of the film.", "r²SCAN, whole hole": 0.62, "r²SCAN, half a hole": 0.49, "LAK, whole hole": 0.57}, {"member": "cell 2, site 155, O 100 (InZn3)", "r²SCAN, whole hole": 0.08, "r²SCAN, half a hole": 0.07, "LAK, whole hole": 0.05}, {"r²SCAN, whole hole": -0.44, "r²SCAN, half a hole": -0.64, "LAK, whole hole": -0.49}, {"r²SCAN, whole hole": 0.1, "r²SCAN, half a hole": 0.05, "LAK, whole hole": 0.11}, {"member": "cell 3, site 135, O 135 (In3Zn)", "r²SCAN, whole hole": -0.02, "r²SCAN, half a hole": 0.01, "LAK, whole hole": -0.04}, {"note": "Its form leaves a lasting rearrangement of the film.", "r²SCAN, whole hole": -0.32, "r²SCAN, half a hole": -0.28, "LAK, whole hole": -0.31}, {"member": "cell 3, site 74, O 128 (InZn3)", "note": "Its form leaves a lasting rearrangement of the film. Its form lies over another that a wider search found at its site.", "r²SCAN, whole hole": 0.07, "r²SCAN, half a hole": -0.05, "LAK, whole hole": 0.03}, {"r²SCAN, whole hole": 0.06, "r²SCAN, half a hole": 0.02, "LAK, whole hole": 0.04}, {"note": "Its form leaves a lasting rearrangement of the film.", "r²SCAN, whole hole": -0.09, "r²SCAN, half a hole": -0.21, "LAK, whole hole": -0.08}, {"member": "cell 4, site 155, O 104 (InGaZn2)", "r²SCAN, whole hole": -0.25, "r²SCAN, half a hole": -0.27, "LAK, whole hole": -0.26}, {"member": "cell 4, site 84, O 75 (InZn3)", "note": "Its form lies over another that a wider search found at its site.", "r²SCAN, whole hole": 0.06, "r²SCAN, half a hole": 0.05, "LAK, whole hole": 0.03}, {"note": "Its form leaves a lasting rearrangement of the film.", "r²SCAN, whole hole": -0.13, "r²SCAN, half a hole": -0.34, "LAK, whole hole": -0.18}, {"member": "cell 5, site 154, O 157 (Ga2Zn)", "r²SCAN, whole hole": -0.44, "r²SCAN, half a hole": -0.42, "LAK, whole hole": -0.44}, {"member": "cell 5, site 73, O 100 (In2GaZn2)", "r²SCAN, whole hole": 0.12, "r²SCAN, half a hole": 0.14, "LAK, whole hole": 0.11}, {"member": "cell 5, site 88, O 102 (Zn4)", "note": "Its form leaves a lasting rearrangement of the film.", "r²SCAN, whole hole": -0.4, "r²SCAN, half a hole": -0.33, "LAK, whole hole": -0.36}, {"member": "cell 6, site 119, O 80 (In3Ga)", "r²SCAN, whole hole": -0.45, "r²SCAN, half a hole": -0.52, "LAK, whole hole": -0.46}, {"r²SCAN, whole hole": 0.37, "r²SCAN, half a hole": 0.41, "LAK, whole hole": 0.33}, {"member": "cell 6, site 136, O 95 (In2Ga)", "r²SCAN, whole hole": -0.04, "r²SCAN, half a hole": 0.06, "LAK, whole hole": -0.05}, {"note": "Its form leaves a lasting rearrangement of the film.", "r²SCAN, whole hole": -0.23, "r²SCAN, half a hole": -0.3, "LAK, whole hole": -0.26}, {"r²SCAN, whole hole": 0.13, "r²SCAN, half a hole": 0.06, "LAK, whole hole": 0.13}, {"r²SCAN, whole hole": 0.03, "r²SCAN, half a hole": -0.09, "LAK, whole hole": 0.02}, {"member": "cell 7, site 72, O 150 (GaZn3)", "note": "Its form lies over another that a wider search found at its site.", "r²SCAN, whole hole": 0.21, "r²SCAN, half a hole": 0.11, "LAK, whole hole": 0.17}, {"member": "cell 7, site 72, from a later search, O 127 (InGaZn2)", "note": "Its form leaves a lasting rearrangement of the film.", "r²SCAN, whole hole": -0.22, "r²SCAN, half a hole": -0.36, "LAK, whole hole": -0.21}, {"member": "cell 7, site 80, O 133 (InGaZn2)", "note": "Its form leaves a lasting rearrangement of the film. Its form lies over another that a wider search found at its site.", "r²SCAN, whole hole": -0.13, "r²SCAN, half a hole": -0.13, "LAK, whole hole": -0.15}], "agreement": {"margin": 0.1, "all methods": {"on_each_member's_sign": {"agree": 18, "disagree": 0, "too_close_to_tell": 12}, "on_each_pair's_order": {"agree": 302, "disagree": 1, "too_close_to_tell": 132}}, "r²SCAN, half a hole against r²SCAN, whole hole": {"on_each_member's_sign": {"agree": 18, "disagree": 0, "too_close_to_tell": 12}, "on_each_pair's_order": {"agree": 304, "disagree": 1}, "mean_difference": -0.0413, "mean_absolute_difference_as_percent_of_the_mean_size": 30.7, "mean_absolute_difference_in_changes_between_members_as_percent_of_their_mean_size": 28.1}, "LAK, whole hole against r²SCAN, whole hole": {"on_each_member's_sign": {"agree": 20, "disagree": 0, "too_close_to_tell": 10}, "on_each_pair's_order": {"agree": 334, "disagree": 0}, "mean_difference": -0.016, "mean_absolute_difference_as_percent_of_the_mean_size": 9.7, "mean_absolute_difference_in_changes_between_members_as_percent_of_their_mean_size": 8.1}}}]}